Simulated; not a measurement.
{"formula": "KCr5Te8", "space_group": "C2/m", "property": "Bader charges", "method": {"name": "r²SCAN+rVV10, with Bader's analysis of the density", "program": "our DFT code", "known_error": "In our tests on over 100 crystals, our DFT code's and VASP's mean charges of an element differed by 0.01 e in the median, and by about 0.3 e at most, in perchlorates, where our DFT code's match a calculation with all the electrons."}, "notes": ["Sites are numbered by element in the order of the structure's list, and are given only where an element's atoms differ by 0.05 e or more.", "A Bader charge is not an oxidation state: in a salt it's usually smaller, and in an alloy it also counts how the atoms share the space.", "Our own script averages the atoms' charges, and gives any maximum of the density on a bond between two like atoms of a non-metal or metalloid to those atoms.", "Electrons between the atoms, as in an electride, count as an atom's unless the density has a maximum there.", "The values leave out spin–orbit coupling.", "The remaining notes are on the crystal's structure and ground state.", "r²SCAN+rVV10 can give a metal moments that are too large, or that the real one lacks, and can choose the wrong order.", "r²SCAN's large moments on Cr made several metals' volumes over 5% too large in our tests."], "structure": {"cell": {"a": 20.416, "b": 3.983, "c": 9.587, "beta": 104.84}, "sites": [["K", "2a", 0, 0, 0], ["Cr", "2d", 0, 0.5, 0.5], ["Cr", "4i", 0.158, 0, 0.4792], ["Cr", "4i", 0.2043, 0, 0.8319], ["Te", "4i", 0.0738, 0, 0.6585], ["Te", "4i", 0.2616, 0, 0.3436], ["Te", "4i", 0.3307, 0, 0.0078], ["Te", "4i", 0.4149, 0, 0.6795]], "relaxed_in": "r²SCAN+rVV10", "starting_structure": "a calculated one from the Materials Project"}, "values": {"mean_charges_e": {"K": 0.83, "Cr": 1.0, "Te": -0.73}, "charges_of_unlike_sites_e": {"Te1": -0.72, "Te2": -0.77, "Te3": -0.68, "Te4": -0.75}, "mean_basin_volumes_Å3": {"K": 24.4, "Cr": 12.2, "Te": 36.4}}, "ground_state": {"method": "r²SCAN+rVV10", "program": "our DFT code", "energy_above_hull_meV_per_atom": 0, "magnetic_order": "ferromagnetic"}, "run_times": {"this_property": ["Our DFT code, r²SCAN+rVV10 single point with Bader charges (14 atoms, 320 k-points, spin-polarised): 2.1 min on 16 vCPUs (AMD EPYC)."]}}